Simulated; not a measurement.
{"formula": "PtGaS", "space_group": "P2_1", "property": "effective masses", "method": {"name": "r²SCAN without spin–orbit coupling or phonons, as the bare bands' conductivity masses, averaged over each edge's carriers at 300 K", "program": "The DFT code and BoltzTraP2 26.3.1"}, "notes": ["A carrier's mass is the harmonic mean over directions.", "The distance to the next band is the least at one k-point, among the states within 0.1 eV of the edge.", "Coordinates of k are in the reciprocal axes of the conventional cell."], "caution": "Some of these results are doubtful; see the notes after them.", "values": {"electron_mass_mₑ": 0.69, "electron_masses_by_direction_mₑ": {"at 11° from [10−1]": 0.48, "along b": 0.57, "at 12° from [101]": 1.9}, "electron_density_of_states_mass_mₑ": 1.5, "effective_density_of_conduction_states_at_300_K_per_cm3": 4.8e+19, "conduction_bottom_at": "near k = (0, 0.33, 0.5)", "distance_to_the_next_conduction_band_eV": 0.34, "hole_mass_mₑ": 0.34, "hole_masses_by_direction_mₑ": {"along a": 0.17, "along b": 0.56, "normal to the ab plane": 1.1}, "hole_density_of_states_mass_mₑ": 0.7, "effective_density_of_valence_states_at_300_K_per_cm3": 1.5e+19, "valence_top_at": "near k = (0.61, 0, −0.3)", "distance_to_the_next_valence_band_eV": 0.45}, "structure": {"cell": {"a": 6.08, "b": 6.08, "c": 6.179, "beta": 114.59}, "sites": [["Pt", "2a", 0.2123, 0, 0.4579], ["Pt", "2a", 0.2398, 0.4982, 0.9487], ["Ga", "2a", 0.1624, 0.8677, 0.0589], ["Ga", "2a", 0.348, 0.3672, 0.3781], ["S", "2a", 0.1695, 0.6151, 0.5545], ["S", "2a", 0.3518, 0.107, 0.8664]], "relaxed_in": "r²SCAN", "starting_structure": "a calculated one from the Alexandria database"}, "ground_state": {"method": "r²SCAN", "program": "dft", "energy_above_hull_meV_per_atom": 117, "magnetic_order": "none"}, "notes_on_the_results": {"notes": ["The gap of these bands, 0.36 eV, is well under HSE06's with spin–orbit coupling, 0.60, so a light band's mass is probably too light.", "The remaining notes are on the crystal's structure and ground state.", "In r²SCAN, a gap as narrow as this crystal's is often half the real one, or less."], "on_the_method": {"known_error": "These bands' gap is far from HSE06's, which our tests don't cover, and a light band's mass can then be off by a factor of two or more."}}, "run_times": {"this_property": ["r²SCAN single point with band energies, 6 runs (12 atoms, 5×5×5 k-mesh): from 14 s (bands at 252 k-points) to 27 s (bands at 320 k-points) on 16 vCPUs, summing to 2.1 min.", "r²SCAN single point with band energies (12 atoms, 5×5×5 k-mesh, bands at 1 k-point): 23 s on 4 vCPUs (Intel Xeon).", "BoltzTraP2, band interpolation and Boltzmann transport (12 atoms, 4 bands, 627 irreducible k-points): 22 s on 4 vCPUs (AMD EPYC).", "Together these used 36 vCPU-minutes."]}}